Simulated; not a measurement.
{"formula": "YSc2AlS6", "space_group": "R3", "property": "elastic stiffness", "method": {"name": "r²SCAN, from the stresses under strains of about 1% with the atoms relaxed, at 0 K", "program": "dft", "known_error": "In our tests of r²SCAN on semiconductors and insulators without moments, the bulk modulus was typically 6% from the measured one (167 crystals), and the shear modulus 4%, mostly too high (57)."}, "notes": ["The constants are the independent ones, in Voigt's notation, with x along a and y in the plane of a and b.", "The first three moduli are a polycrystal's, as Hill's means of Reuss's and Voigt's bounds, and they give the sound speeds and the Debye temperature. The hydrostatic bulk modulus is a single crystal's, in the limit of zero pressure. The minimum conductivity is Cahill's estimate of what vibrations alone would carry in the same solid fully disordered, at high temperature, and isn't the crystal's.", "An elastically stable crystal can still have unstable vibrations.", "The remaining notes are on the crystal's structure and ground state.", "The gap in r²SCAN is typically 20 to 30% too narrow, by our tests."], "values": {"bulk_modulus_GPa": 87.7, "shear_modulus_GPa": 37.4, "young_modulus_GPa": 98.3, "poisson_ratio": 0.31, "elastically_stable": true, "elastic_constants_GPa": {"C11": 137, "C12": 69.4, "C13": 61.4, "C33": 132, "C44": 43.8, "C14": -3.3, "C15": 8.0}, "density_g_per_cm3": 3.12, "hydrostatic_bulk_modulus_GPa": 87.6, "bulk_modulus_bounds_GPa": [87.6, 87.8], "shear_modulus_bounds_GPa": [36.4, 38.5], "universal_anisotropy_index": 0.28, "bulk_over_shear_modulus": 2.34, "young_moduli_along_x_y_z_GPa": [89.5, 89.5, 95.2], "linear_compressibilities_along_x_y_z_per_TPa": [3.59, 3.59, 4.25], "longitudinal_sound_speed_km_per_s": 6.64, "transverse_sound_speed_km_per_s": 3.46, "mean_sound_speed_km_per_s": 3.88, "debye_temperature_K": 417, "minimum_lattice_thermal_conductivity_W_per_m_K": 0.99}, "structure": {"cell": {"a": 6.472, "c": 17.521}, "sites": [["Y", "3a", 0, 0, 0], ["Sc", "3a", 0, 0, 0.1977], ["Sc", "3a", 0, 0, 0.7024], ["Al", "3a", 0, 0, 0.5072], ["S", "9b", 0.0039, 0.3521, 0.7724], ["S", "9b", 0.0508, 0.6833, 0.2653]], "relaxed_in": "r²SCAN", "starting_structure": "a calculated one from the Alexandria database"}, "ground_state": {"method": "r²SCAN", "program": "dft", "energy_above_hull_meV_per_atom": 88, "magnetic_order": "none"}, "run_times": {"this_property": ["r²SCAN relaxation in a fixed cell for the elastic constants, 5 runs (10 atoms, 98 k-points): from 12 s to 18 s (both of those: 4 steps) on 16 vCPUs, summing to 77 s."]}}